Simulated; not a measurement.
{"formula": "PbNi(SeO4)2", "space_group": "R-3", "property": "relaxed structure and formation energy", "method": {"name": "r²SCAN+U (U = 2.4 eV on Ni)", "program": "dft", "known_error": "On oxides and halides with a U in our tests, it missed measured formation enthalpies by 0.03 eV per atom and volumes by 1% on average. Its competing phases and elements may have used any of our builds. Put on one zero, their energies agreed within 0.13 meV per atom in nine of ten, but about one magnetic run in fifty ended in another state."}, "notes": ["A learned potential took the relaxation's first steps, and DFT finished it. No distortion of lower symmetry was looked for, except any that an order of spins or orbitals brings, so the crystal may be unstable against one.", "The values with spin–orbit coupling rest on a further run, with no atom moved and the spins started along c. All the others leave it out. In our tests on four compounds of Pb, formation energies lay 0.12 eV per atom below measured enthalpies on average without the coupling, and 0.03 below with it.", "The hull is built from a list of measured and predicted phases of these elements, in the same method. Most of those were relaxed by a learned potential and then loosely by DFT, which in a few left the potential's cell as it was.", "The energies of the metals with a U, and of O₂, F₂ and Cl₂, each have a shift that is fitted to measured formation enthalpies.", "A label such as O1 counts that element's sites, in the structure's order.", "The formation energy is relative to fcc Pb, Ni's fitted energy, trigonal Se and O₂'s fitted energy.", "Our list of phases has no other structure of this formula, so none was compared.", "In our tests on oxides of divalent Mn or Ni, the gap in r²SCAN with a U was mostly too narrow, by up to 1.8 eV.", "With spin–orbit coupling a gap in r²SCAN+U is usually too narrow, so it needn't be nearer the real one than the gap without.", "r²SCAN+U can choose the wrong magnetic order, or give one to a crystal that really has none."], "caution": "Some of these results are doubtful; see the notes after them.", "structure": {"cell": {"a": 4.939, "c": 21.815}, "sites": [["Pb", "3a", 0, 0, 0], ["Ni", "3b", 0, 0, 0.5], ["Se", "6c", 0, 0, 0.2437], ["O", "6c", 0, 0, 0.3196], ["O", "18f", 0.0095, 0.3482, 0.8897]], "relaxed_in": "r²SCAN+U (U = 2.4 eV on Ni)", "before_relaxation": {"source": "a calculated one from the Alexandria database", "space_group": "R-3", "cell": {"a": 5.002, "c": 22.348}, "sites": [["Pb", "3a", 0, 0, 0], ["Ni", "3b", 0, 0, 0.5], ["Se", "6c", 0, 0, 0.2432], ["O", "6c", 0, 0, 0.3186], ["O", "18f", 0.0069, 0.3477, 0.8894]]}}, "values": {"formation_energy_eV_per_atom": -1.027, "energy_above_hull_meV_per_atom": 37, "band_gap_eV": 3.85, "gap_is_direct": false, "least_direct_gap_eV": 4.01, "density_g_per_cm3": 5.96, "volume_Å3_per_atom": 12.8, "magnetic_order": "ferromagnetic", "kind_of_order_is_decided_in_this_method": false, "net_moment_μB_per_formula_unit": 2.0, "formation_energy_with_spin_orbit_eV_per_atom": -0.994, "band_gap_with_spin_orbit_eV": 3.55, "dimensions_of_bonding": 3, "is_polar": false, "nearest_neighbours_Å": {"Se–O": 1.65, "Ni–O": 2.06, "Pb–O": 2.87}, "neighbours": {"Pb": "12 O (6 at 2.87 and 6 at 2.95 Å) [PbO₁₂ cuboctahedron]", "Ni": "6 O at 2.06 Å [NiO₆ octahedron]", "Se": "4 O at 1.65 Å [SeO₄ tetrahedron, angles 106 to 113°]", "O1": "1 Se at 1.65 Å and 3 Pb at 2.87 Å", "O2": "1 Se at 1.65 Å, 1 Ni at 2.06 Å (Se–O–Ni 126°) and 1 Pb at 2.95 Å"}, "lowest_mixture_of_other_formulas": [{"formula": "NiSeO4", "space_group": "Cmcm", "share_of_atoms": 0.5, "formation_energy_eV_per_atom": -0.986, "structure_is_from": "the Materials Project"}, {"formula": "PbSeO4", "space_group": "P2_1/c", "share_of_atoms": 0.5, "formation_energy_eV_per_atom": -1.142, "structure_is_from": "the Materials Project"}], "energy_above_that_mixture_meV_per_atom": 37}, "notes_on_the_results": {"notes": ["Another state ties with parallel spins, which are shown by convention.", "Through its 12 O, Pb shares edges with 6 Pb and 6 Se, and corners with 6 Ni. Through its 6 O, Ni shares corners with 6 Pb and 6 Se. Through its 4 O, Se shares edges with 3 Pb, and corners with 3 Ni.", "The relaxed crystal is itself among the listed phases, one from Alexandria.", "The magnetic order is undecided, since the lowest states are too close to rank with confidence.", "Occupations of the d shells' natural orbitals, out of 1 for each spin, with U = 2.4 eV on Ni: Ni, majority 1.00 × 3, 0.99 × 2 and minority 1.00, 0.99 × 2, 0.12 × 2.", "The band gap is indirect, from the zone-boundary point k = (0, 0.5, 1) to the zone-boundary point k = (0, 0, 1.5). Both edges of the gap belong to the majority spin. The least direct gap within one spin lies at the zone-boundary point k = (0, 0, 1.5). Here k is in the reciprocal axes of the conventional cell."]}, "run_times": {"relaxation_and_ground_state": ["The learned potential PET-OMat, first guess at the structure, which DFT may not use (12 atoms): 7 s on 4 vCPUs (Intel Xeon).", "r²SCAN+U single point, 6 runs (12 atoms): from 10 s (81 k-points, light settings) to 16 s (64 k-points, spin-polarised) on 4 vCPUs (Intel Xeon), summing to 82 s.", "r²SCAN+U single point, 3 runs (24 atoms, spin-polarised, light settings): from 4 s (49 k-points) to 7 s (64 k-points) on 16 vCPUs (AMD EPYC), summing to 17 s.", "r²SCAN+U relaxation, 3 runs (spin-polarised): from 6 s (12 atoms, 64 k-points, 8 steps) to 13 s (24 atoms, 128 k-points, 2 steps) on 16 vCPUs, summing to 32 s.", "r²SCAN+U single point with band energies, 2 runs (12 atoms, 256 k-points, spin-polarised): 17 s (bands at 12 k-points) and 24 s (bands at 69 k-points) on 16 vCPUs (Intel Xeon).", "r²SCAN+U single point with band energies (12 atoms, 49 k-points, bands at 12 k-points, spin-polarised): 18 s on 4 vCPUs (Intel Xeon).", "r²SCAN+U+SOC single point with band energies, 2 runs (12 atoms, 49 k-points): 9 s (with a search for the band edges over many further k-points) and 16 s (bands at 12 k-points) on 16 vCPUs.", "Together these used 38 vCPU-minutes."]}}